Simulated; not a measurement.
{"property": "energy of a planar fault", "host": "ZnTe", "host_structure": "zinc-blende", "fault": "coherent twin boundary on (1 1 1)", "condition": "+2% of biaxial strain", "series": ["The coherent twin boundary on (1 1 1) in zinc-blende ZnTe, by biaxial strain"], "definition": "The energy is the excess over the perfect crystal, for each unit of the fault's area. The twin is a rotated one, which keeps the crystal's polarity. The strain lies in the fault's plane, and the crystal is free along the normal.", "method": "r²SCAN in our DFT code, with plane waves and PAW, in a periodic cell of 40 atoms with no vacuum, and two boundaries in its 70 Å. The stacking defines the structure, so none was searched for. The atoms and the cell relaxed along the normal, keeping the threefold symmetry. The plane waves faded out smoothly about a cutoff of 360 eV, with Gaussian smearing of 0.01 eV, and energies are taken to zero width. It was relaxed on 6×6×1 k-points, and its energy is on 11×11×1. Our DFT code's search for lower electronic states ran on each final structure, and included magnetic ones. HSE06, PBEsol and LDA repeated it as single points on r²SCAN's structures, at 300, 300 and 300 eV. The structures were scaled by 0.992 for PBEsol and 0.981 for LDA, which brings the pure host to that functional's own volume. HSE06 took the coarser mesh, and its energies add r²SCAN's change from that to the finer one. TASK gave band edges alone. As one of a random few per cent, r²SCAN's single points were repeated in VASP 6.6.1, at 520 eV and from our DFT code's moments, on the coarser mesh and with our DFT code's change to the finer one added. There is no spin–orbit coupling, and no vibration or temperature. Neighbours are listed out to 3.23 Å, or to 1.22 times the nearest one's distance if that is more.", "known_errors": "Against measured intrinsic, I2 and single Shockley faults in 20 semiconductors, the median error was 10% (6 mJ/m²) in r²SCAN, 11% in HSE06, 18% in PBEsol and 29% in LDA. r²SCAN missed by a factor of 1.7 to 4.6 in ZnO, where it was low, and in GaN, InN, BeO, ZnS and ZnSe, where it was high. Other stackings' energies weren't checked. Cells half as long again moved 14 faults' energies by 1.2 mJ/m² (0.5%) on average, and at most by 9 (2.5%). The effect of strain or of carriers hasn't been checked against measurements.", "fault_energy_mJ_per_m2": {"r2SCAN": 14.6, "HSE06": 11.5, "PBEsol": 14.2, "LDA": 16.1, "r2SCAN in VASP": 15.2}, "agreement": "The methods agree on the sign. They span 4.6, or 32% of their mean size.", "band_edges": {"about": "These are one-electron levels of the repeated cell, with no exciton. Each shift is from the perfect crystal's edge, aligned by the atoms' potentials midway between faults, and a narrowing over the gap means that the bands overlap. r²SCAN looked for the edges at the crystal's valleys and along lines of the plane's zone, and the other functionals took its best k-points, which are in the cell's first two reciprocal vectors. A share is a level's within 4 Å of a fault's middle, where 20% of the atoms lie. A level that the fault binds weakly or repels depends on the faults' spacing, and on the field that their steps of potential leave between them. A shift away from the gap comes from the repetition, and a lone fault has none. Against 12 measured falls of an exciton's energy at stacking faults, HSE06's narrowing had a median error of 23% (0.03 eV). It was within 15% for six of seven faults in 4H-SiC and 78% too large for the (4,1) fault, and 31 to 52% too small in GaN, ZnO and GaAs. Other boundaries' levels weren't checked. Cells half as long again moved five narrowings by 0.02 eV (14%) on average, and more than doubled 3C-SiC's, which is polar.", "HSE06": {"perfect_gap_eV": 1.962, "narrowing_eV": -0.012, "last_filled_level": {"shift_eV": -0.006, "share_near_a_fault": 0.19, "k_in_the_plane": [0.0, 0.0]}, "first_empty_level": {"shift_eV": 0.006, "share_near_a_fault": 0.17, "k_in_the_plane": [0.0, 0.0]}}, "r2SCAN": {"perfect_gap_eV": 1.533, "narrowing_eV": -0.013, "last_filled_level": {"shift_eV": -0.006, "share_near_a_fault": 0.2, "k_in_the_plane": [0.0, 0.0]}, "first_empty_level": {"shift_eV": 0.007, "share_near_a_fault": 0.17, "k_in_the_plane": [0.0, 0.0]}}, "TASK": {"perfect_gap_eV": 2.39, "narrowing_eV": -0.013, "last_filled_level": {"shift_eV": -0.005, "share_near_a_fault": 0.2, "k_in_the_plane": [0.0, 0.0]}, "first_empty_level": {"shift_eV": 0.007, "share_near_a_fault": 0.16, "k_in_the_plane": [0.0, 0.0]}}, "agreement_on_the_narrowing": "The methods agree on the sign. They span 0.001, or 8% of their mean size."}, "rise_in_an_electron's_potential_energy_across_the_fault_towards_the_cation_face_eV": {"r2SCAN": -0.003, "HSE06": -0.002, "PBEsol": -0.005, "LDA": -0.009}, "at_the_fault_r2SCAN": {"energy_for_each_cell_of_the_plane_meV": 15.4, "area_of_that_cell_ang2": 16.84, "on_the_coarser_mesh_mJ_per_m2": 14.6, "expansion_along_the_normal_ang": 0.023, "layers_by_cubic_or_hexagonal_stacking": "ccccchccccccccchcccc", "nearest_inequivalent_atoms": [{"element": "Zn", "height_ang": -4.83, "stacking": "cubic", "neighbours_ang": "1 Te at 2.650, 3 Te at 2.681", "bader_charge_e": 0.62}, {"element": "Te", "height_ang": -2.18, "stacking": "cubic", "neighbours_ang": "1 Zn at 2.650, 3 Zn at 2.684", "bader_charge_e": -0.62}, {"element": "Zn", "height_ang": -1.33, "stacking": "hexagonal", "neighbours_ang": "1 Te at 2.661, 3 Te at 2.684", "bader_charge_e": 0.62}, {"element": "Te", "height_ang": 1.33, "stacking": "hexagonal", "neighbours_ang": "1 Zn at 2.661, 3 Zn at 2.683", "bader_charge_e": -0.62}, {"element": "Zn", "height_ang": 2.18, "stacking": "cubic", "neighbours_ang": "1 Te at 2.649, 3 Te at 2.683", "bader_charge_e": 0.62}, {"element": "Te", "height_ang": 4.83, "stacking": "cubic", "neighbours_ang": "1 Zn at 2.649, 3 Zn at 2.681", "bader_charge_e": -0.62}]}, "perfect_crystal_r2SCAN": {"space_group": "F-43m (216)", "unstrained_cell_to_which_the_indices_refer": {"a_ang": 6.114, "b_ang": 6.114, "c_ang": 6.114, "alpha": 90.0, "beta": 90.0, "gamma": 90.0}, "bulk_modulus_at_fixed_shape_and_sites_GPa": 50, "unstrained_gap_eV": 1.8, "stress_xx_yy_zz_GPa_tension_positive": [2.0, 2.0, 0.0], "atoms": [{"element": "Te", "neighbours_ang": "1 Zn at 2.651, 3 Zn at 2.681", "bader_charge_e": -0.62}, {"element": "Zn", "neighbours_ang": "1 Te at 2.651, 3 Te at 2.681", "bader_charge_e": 0.62}]}, "structure_r2SCAN": {"space_group": "P6_3mc (186)", "cell_ang": [[4.41, 0.0, 0.0], [2.205, 3.819, 0.0], [0.0, 0.0, 69.857]], "atoms_ang": ["Zn 0.000 0.000 -0.022", "Te 0.000 0.000 2.628", "Zn 4.410 2.546 3.469", "Te 4.410 2.546 6.119", "Zn 2.205 1.273 6.959", "Te 2.205 1.273 9.610", "Zn 0.000 0.000 10.450", "Te 0.000 0.000 13.100", "Zn 4.410 2.546 13.940", "Te 4.410 2.546 16.590", "Zn 2.205 1.273 17.438", "Te 2.205 1.273 20.100", "Zn 4.410 2.546 20.946", "Te 4.410 2.546 23.595", "Zn 0.000 0.000 24.435", "Te 0.000 0.000 27.085", "Zn 2.205 1.273 27.925", "Te 2.205 1.273 30.576", "Zn 4.410 2.546 31.416", "Te 4.410 2.546 34.066", "Zn 0.000 0.000 34.907", "Te 0.000 0.000 37.557", "Zn 2.205 1.273 38.397", "Te 2.205 1.273 41.048", "Zn 4.410 2.546 41.888", "Te 4.410 2.546 44.538", "Zn 0.000 0.000 45.379", "Te 0.000 0.000 48.029", "Zn 2.205 1.273 48.869", "Te 2.205 1.273 51.519", "Zn 4.410 2.546 52.367", "Te 4.410 2.546 55.028", "Zn 2.205 1.273 55.874", "Te 2.205 1.273 58.523", "Zn 0.000 0.000 59.363", "Te 0.000 0.000 62.014", "Zn 4.410 2.546 62.854", "Te 4.410 2.546 65.504", "Zn 2.205 1.273 66.344", "Te 2.205 1.273 68.995"]}, "run_times": ["r²SCAN relaxation of the perfect crystal, in our DFT code (2 atoms): 9 s on 8 vCPUs (AMD EPYC).", "r²SCAN relaxation of a fault, with single points of it and of the perfect crystal, in our DFT code (40 atoms): 434 s on 16 vCPUs (Intel Xeon).", "HSE06 single points on r²SCAN's structures, in our DFT code (40 atoms): 1,370 s on 16 vCPUs (Intel Xeon 6975P-C).", "PBEsol search for the perfect crystal's volume, in our DFT code (2 atoms): 5 s on 8 vCPUs (AMD EPYC).", "PBEsol single points on r²SCAN's structures, in our DFT code (40 atoms): 308 s on 16 vCPUs (Intel Xeon Platinum 8259CL).", "LDA search for the perfect crystal's volume, in our DFT code (2 atoms): 3 s on 8 vCPUs (AMD EPYC).", "LDA single points on r²SCAN's structures, in our DFT code (40 atoms): 146 s on 16 vCPUs (Intel Xeon 6975P-C).", "TASK single points on r²SCAN's structures, in our DFT code (40 atoms): 322 s on 16 vCPUs (AMD EPYC)."]}